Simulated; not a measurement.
{"material": "amorphous SiO₂/largely crystalline HfO₂ with an oxide layer of 75% Nb and 25% Ta", "family": "dipole layers between amorphous silica and largely crystalline hafnia", "design": {"dopant": "Ta", "codopant": "Nb", "share": 75}, "added_cations_1e14_per_cm2": {"Nb": 5.44, "Ta": 1.81}, "method": "Learned potentials made this structure. NEP89 quenched the two films, and PET-MAD relaxed them, and then, with every mass set to 25 u, melted the middle of the stack at 5000 K, held it at 3200 K for 4.5 ps, cooled it to 1400 K in 9 ps and then to 100 K, and relaxed it. r²SCAN at 500 eV (PAW, Γ point, dipole correction) then relaxed it for up to 12 steps, towards 0.12 eV/Å. Atoms tagged 0 stayed where the potentials put them, and those tagged 2 moved as one body. The undoped stacks' and crystalline oxides' values were calculated beforehand in the DFT code, with the same PAW files. A threshold shift is the vacuum step of a blank, which is the same stack with a layer of HfO₂, less this stack's.", "check_against_measurements": "This method missed its check: for six elements, differences between mean shifts were 0.32 V off, where 0.25 was allowed and predicting no change gives 0.44. That supports a large change's direction, and not its size. The other quantities are unchecked. No measured shift was compared for Nb.", "limits": "There is no silicon channel, gate metal or fixed charge, and the layer was put at the interface by hand. The potentials have no explicit long-range electrostatics. PET-MAD's energies favour large dipoles more than r²SCAN's do, so it probably exaggerates differences between layers. The slab's free faces can set its gap. The melt's height is fixed by an assumed volume for each oxide, which the added thickness mostly repeats.", "note": "This is one small glass. Its step scatters from glass to glass by 0.6 to 1.2 V, depending on the layer, so only the mean of many is a prediction. A state's shares are as the DFT code divides it among the atoms, and another division would give other shares.", "zero_of_the_shifts": "The blank only adds HfO₂ to HfO₂, which should shift nothing, yet its vacuum step lies 0.26 ± 0.05 V from that of the stack with no layer, for an unknown cause. So the zero of these shifts is unsure by about that much, and those from the blank were mostly more negative than the measured ones.", "threshold_shift_of_all_cells_V": {"mean": -0.292, "standard_error": 0.065, "cells": 128, "mean_from_the_stack_with_no_layer": -0.027}, "r2SCAN": {"vacuum_step_hafnia_less_silica_eV": -1.855, "slab_gap_eV": 2.645, "highest_filled_state_shares": {"Si": 0.07, "O": 0.93, "Hf": 0.0, "Nb": 0.0, "Ta": 0.0}, "lowest_empty_state_shares": {"Si": 0.0, "O": 0.31, "Hf": 0.02, "Nb": 0.63, "Ta": 0.04}, "threshold_shift_V": 0.607, "largest_force_left_eV_per_angstrom": 0.116, "dopants": {"Nb": {"effective_coordination_number": 4.69, "oxygen_bond_angstrom": 1.922, "share_of_its_oxygens_on_Si": 0.2, "share_of_its_oxygens_on_Hf": 0.56}, "Ta": {"effective_coordination_number": 4.76, "oxygen_bond_angstrom": 1.924, "share_of_its_oxygens_on_Si": 0.3, "share_of_its_oxygens_on_Hf": 0.4}}, "Si_O_Si_bridges": 41, "oxygens_on_one_Si": 13, "O_O_bonds": 0}, "structure_from_the_learned_potentials": {"cell_angstrom": [10.5, 10.5, 30.0], "elements": "Si O O O O O O Si O Si O O Si O Si Si O O O O O O O Si O Si Si Si O Si O O Si O Si O O O Si Si O O O O O O Si Si O O O O O O Si Si O O O O O Si Si O O O O Si O Si O Si Hf O O Hf O O Hf Hf Hf O O Hf O O Hf O O O O O O Hf Hf O O Hf O O O O O O O O Hf O O Hf O O Hf Hf O O Hf O O O O O O Hf O Hf O O O Hf O O O Hf Hf Hf Hf O O O O O Hf Hf O O Nb Nb O O Nb Nb O Ta O O O O O O O O Nb O O Nb O O O O O Ta", "tags": "1110101010101110100110010101011000111110100101100001110011010011010000012111122211122211212122121112111211122212212212112221211112122121212122221111111111111111111111111111", "positions_angstrom": [[8.094, 3.352, 11.758], [9.881, 8.906, 14.259], [0.692, 2.049, 15.932], [4.388, 4.452, 6.327], [0.706, 7.259, 12.591], [7.135, 4.186, 6.26], [9.747, 3.459, 11.722], [8.097, 5.47, 6.635], [5.254, 4.15, 14.399], [2.338, 1.19, 6.071], [6.272, 0.995, 10.057], [5.652, 2.505, 7.704], [4.319, 8.753, 8.832], [5.208, 6.146, 12.684], [0.356, 2.987, 17.212], [0.326, 8.301, 8.696], [7.275, 9.1, 10.613], [5.387, 7.601, 8.304], [7.51, 8.94, 7.238], [5.876, 10.411, 12.455], [0.134, 9.911, 16.373], [2.685, 3.723, 8.039], [7.8, 0.941, 7.828], [0.68, 3.752, 10.94], [9.202, 10.196, 5.682], [5.569, 4.571, 12.856], [0.176, 9.542, 6.014], [1.367, 6.801, 11.165], [9.549, 5.746, 5.934], [3.435, 2.657, 11.488], [7.437, 6.45, 10.24], [5.148, 8.707, 6.043], [6.307, 1.23, 8.476], [0.181, 9.492, 7.628], [9.823, 7.539, 13.361], [7.198, 4.423, 12.643], [9.369, 8.196, 9.502], [2.957, 8.885, 8.156], [7.371, 5.09, 9.365], [5.132, 10.328, 6.299], [9.554, 6.388, 14.532], [1.743, 5.409, 6.099], [5.978, 4.854, 8.541], [0.726, 5.374, 10.663], [0.517, 6.892, 7.906], [3.407, 2.136, 9.915], [3.802, 6.93, 12.919], [0.481, 6.482, 6.332], [0.49, 7.967, 5.546], [2.345, 2.781, 5.614], [3.814, 0.568, 5.754], [4.725, 9.335, 10.273], [1.265, 7.993, 10.053], [1.393, 2.793, 18.513], [2.765, 4.144, 6.469], [6.256, 7.944, 6.974], [7.65, 3.735, 10.224], [2.903, 6.544, 11.619], [8.501, 5.274, 8.211], [4.674, 3.684, 11.811], [6.557, 0.323, 5.636], [7.849, 10.387, 6.567], [6.048, 10.088, 10.895], [8.729, 7.609, 12.162], [1.267, 0.123, 5.442], [0.882, 2.789, 9.614], [5.297, 0.058, 7.925], [2.272, 2.344, 8.784], [1.971, 1.234, 7.655], [5.749, 4.013, 7.15], [7.004, 6.656, 6.355], [8.252, 7.818, 10.609], [9.945, 2.186, 24.123], [4.185, 9.223, 19.047], [9.69, 3.95, 20.335], [3.124, 7.363, 19.348], [9.764, 7.38, 20.646], [3.547, 3.934, 24.55], [2.105, 7.433, 23.028], [4.696, 5.683, 24.116], [3.138, 4.071, 19.013], [3.24, 6.349, 14.388], [7.102, 7.451, 20.898], [9.943, 5.685, 24.132], [5.945, 5.684, 22.531], [5.987, 0.432, 24.497], [0.409, 2.381, 20.383], [1.669, 8.879, 18.894], [8.796, 7.436, 24.558], [9.584, 5.864, 18.544], [8.799, 0.442, 24.558], [7.139, 0.291, 20.913], [8.796, 3.934, 24.553], [4.694, 9.18, 24.122], [0.367, 9.149, 20.402], [0.695, 9.178, 22.546], [3.252, 4.392, 16.914], [0.372, 5.69, 20.385], [1.787, 7.45, 20.939], [0.738, 3.936, 24.496], [7.05, 3.982, 20.802], [0.688, 7.354, 16.581], [1.868, 0.497, 20.67], [3.223, 9.182, 22.734], [2.709, 9.412, 15.279], [4.339, 5.766, 18.86], [8.036, 3.984, 18.807], [8.474, 2.186, 22.734], [0.739, 0.435, 24.496], [7.36, 7.435, 23.025], [9.468, 2.654, 17.991], [3.547, 7.433, 24.549], [9.946, 9.184, 24.134], [5.716, 5.685, 20.432], [8.473, 9.187, 22.747], [3.219, 5.683, 22.733], [8.212, 0.293, 19.098], [0.702, 2.184, 22.541], [4.005, 2.08, 18.986], [4.632, 0.451, 20.733], [0.693, 5.688, 22.545], [3.226, 2.182, 22.74], [5.988, 3.94, 24.497], [5.673, 2.224, 20.456], [3.548, 0.431, 24.553], [5.708, 9.166, 20.498], [9.497, 9.143, 18.937], [1.823, 5.714, 19.038], [8.226, 4.791, 16.522], [7.361, 0.436, 23.03], [4.541, 3.945, 20.552], [8.472, 5.686, 22.744], [5.987, 7.43, 24.492], [8.288, 7.469, 19.156], [7.358, 3.936, 23.025], [3.718, 10.384, 13.603], [4.694, 2.183, 24.129], [7.134, 2.444, 15.102], [5.948, 2.19, 22.546], [6.154, 3.612, 17.578], [0.737, 7.435, 24.506], [5.948, 9.179, 22.54], [2.109, 3.933, 23.024], [2.11, 0.432, 23.026], [1.603, 0.448, 13.583], [7.192, 9.548, 14.7], [6.912, 0.913, 13.935], [1.859, 8.981, 16.787], [0.393, 4.495, 16.598], [7.063, 5.802, 18.935], [3.196, 0.362, 19.24], [3.84, 5.958, 16.15], [3.644, 1.321, 12.302], [9.836, 6.073, 16.426], [5.642, 5.96, 16.157], [7.214, 2.084, 19.144], [4.568, 7.415, 20.773], [3.206, 7.502, 17.175], [8.147, 0.118, 17.044], [2.519, 0.249, 17.509], [7.617, 1.926, 12.383], [2.003, 3.387, 11.838], [6.571, 4.077, 15.903], [9.86, 0.657, 20.321], [6.964, 9.122, 18.931], [8.572, 9.294, 15.874], [8.457, 7.646, 16.853], [9.016, 0.806, 14.396], [5.173, 0.802, 14.656], [1.824, 3.876, 20.851], [3.938, 8.518, 13.018], [0.285, 0.574, 14.82]]}, "structure_after_r2SCAN": {"cell_angstrom": [10.5, 10.5, 30.0], "elements": "Si O O O O O O Si O Si O O Si O Si Si O O O O O O O Si O Si Si Si O Si O O Si O Si O O O Si Si O O O O O O Si Si O O O O O O Si Si O O O O O Si Si O O O O Si O Si O Si Hf O O Hf O O Hf Hf Hf O O Hf O O Hf O O O O O O Hf Hf O O Hf O O O O O O O O Hf O O Hf O O Hf Hf O O Hf O O O O O O Hf O Hf O O O Hf O O O Hf Hf Hf Hf O O O O O Hf Hf O O Nb Nb O O Nb Nb O Ta O O O O O O O O Nb O O Nb O O O O O Ta", "tags": "1110101010101110100110010101011000111110100101100001110011010011010000012111122211122211212122121112111211122212212212112221211112122121212122221111111111111111111111111111", "positions_angstrom": [[8.176, 3.351, 11.709], [10.082, 8.832, 14.031], [0.992, 1.87, 15.593], [4.388, 4.452, 6.327], [0.922, 7.171, 12.482], [7.135, 4.186, 6.26], [9.814, 3.522, 11.684], [8.097, 5.47, 6.635], [5.296, 4.277, 14.287], [2.338, 1.19, 6.071], [6.307, 0.996, 10.047], [5.652, 2.505, 7.704], [4.336, 8.776, 8.8], [5.398, 6.224, 12.472], [0.726, 2.834, 16.863], [0.326, 8.301, 8.696], [7.337, 9.086, 10.632], [5.387, 7.601, 8.304], [7.51, 8.94, 7.238], [5.925, 10.425, 12.383], [0.378, 9.779, 16.102], [2.685, 3.723, 8.039], [7.8, 0.941, 7.828], [0.737, 3.788, 10.886], [9.202, 10.196, 5.682], [5.671, 4.646, 12.728], [0.176, 9.542, 6.014], [1.503, 6.784, 11.012], [9.549, 5.746, 5.934], [3.516, 2.773, 11.447], [7.412, 6.449, 10.214], [5.148, 8.707, 6.043], [6.307, 1.23, 8.476], [0.181, 9.492, 7.628], [10.01, 7.437, 13.181], [7.301, 4.406, 12.64], [9.362, 8.173, 9.44], [2.978, 8.923, 8.126], [7.37, 5.087, 9.35], [5.132, 10.328, 6.299], [9.717, 6.272, 14.304], [1.743, 5.409, 6.099], [5.978, 4.854, 8.541], [0.804, 5.388, 10.52], [0.517, 6.892, 7.906], [3.416, 2.137, 9.922], [3.96, 6.975, 12.633], [0.481, 6.482, 6.332], [0.49, 7.967, 5.546], [2.345, 2.781, 5.614], [3.814, 0.568, 5.754], [4.767, 9.346, 10.239], [1.289, 8.049, 10.014], [1.81, 2.708, 18.13], [2.765, 4.144, 6.469], [6.256, 7.944, 6.974], [7.676, 3.737, 10.202], [3.078, 6.554, 11.328], [8.501, 5.274, 8.211], [4.765, 3.825, 11.651], [6.557, 0.323, 5.636], [7.849, 10.387, 6.567], [6.104, 10.07, 10.832], [8.882, 7.511, 12.038], [1.267, 0.123, 5.442], [0.889, 2.77, 9.608], [5.297, 0.058, 7.925], [2.272, 2.344, 8.784], [1.971, 1.234, 7.655], [5.749, 4.013, 7.15], [7.004, 6.656, 6.355], [8.28, 7.783, 10.556], [10.284, 2.144, 23.744], [4.509, 9.191, 18.665], [10.039, 3.921, 20.002], [3.481, 7.309, 18.964], [10.121, 7.338, 20.296], [3.886, 3.892, 24.17], [2.444, 7.391, 22.648], [5.035, 5.641, 23.736], [3.511, 4.023, 18.628], [3.394, 6.368, 14.076], [7.438, 7.421, 20.537], [10.282, 5.643, 23.752], [6.284, 5.642, 22.152], [6.326, 0.391, 24.118], [0.746, 2.336, 19.975], [1.966, 8.756, 18.508], [9.135, 7.394, 24.179], [9.969, 5.812, 18.219], [9.138, 0.4, 24.178], [7.48, 0.268, 20.538], [9.136, 3.892, 24.174], [5.033, 9.138, 23.742], [0.713, 9.11, 20.041], [1.034, 9.136, 22.167], [3.567, 4.371, 16.55], [0.747, 5.652, 20.024], [2.145, 7.403, 20.565], [1.077, 3.894, 24.117], [7.394, 3.921, 20.446], [0.995, 7.221, 16.208], [2.22, 0.44, 20.271], [3.562, 9.14, 22.354], [2.898, 9.46, 14.991], [4.7, 5.725, 18.497], [8.422, 3.923, 18.508], [8.814, 2.144, 22.355], [1.078, 0.393, 24.117], [7.7, 7.393, 22.645], [9.897, 2.514, 17.775], [3.886, 7.391, 24.169], [10.285, 9.142, 23.754], [6.06, 5.64, 20.062], [8.813, 9.145, 22.368], [3.558, 5.642, 22.353], [8.572, 0.267, 18.761], [1.041, 2.142, 22.161], [4.404, 2.037, 18.591], [4.982, 0.413, 20.374], [1.032, 5.646, 22.165], [3.565, 2.14, 22.36], [6.327, 3.898, 24.117], [6.02, 2.177, 20.074], [3.887, 0.389, 24.173], [6.036, 9.13, 20.118], [9.837, 9.115, 18.596], [2.191, 5.656, 18.673], [8.525, 4.653, 16.334], [7.7, 0.394, 22.65], [4.889, 3.899, 20.189], [8.812, 5.644, 22.364], [6.326, 7.388, 24.113], [8.636, 7.433, 18.827], [7.697, 3.894, 22.645], [3.926, 10.411, 13.413], [5.033, 2.141, 23.749], [7.276, 2.457, 14.889], [6.287, 2.148, 22.166], [6.349, 3.645, 17.346], [1.076, 7.394, 24.126], [6.287, 9.137, 22.16], [2.448, 3.891, 22.644], [2.45, 0.39, 22.646], [1.721, 0.293, 13.148], [7.398, 9.445, 14.478], [7.075, 0.868, 13.832], [2.098, 8.868, 16.482], [0.682, 4.342, 16.247], [7.46, 5.741, 18.623], [3.553, 0.353, 18.846], [4.188, 5.892, 15.736], [3.821, 1.578, 12.424], [10.146, 5.94, 16.16], [6.004, 6.023, 15.886], [7.56, 2.05, 18.754], [4.914, 7.379, 20.395], [3.512, 7.428, 16.778], [8.422, 0.11, 16.719], [2.77, 0.187, 17.199], [7.715, 1.897, 12.264], [2.075, 3.487, 11.783], [6.798, 4.106, 15.7], [10.212, 0.607, 20.003], [7.314, 9.081, 18.576], [8.793, 9.205, 15.631], [8.769, 7.541, 16.591], [9.211, 0.723, 14.16], [5.385, 0.685, 14.624], [2.166, 3.818, 20.468], [4.064, 8.553, 12.752], [0.5, 0.391, 14.477]]}, "run_times": ["melt and quench of 2 cells with the learned potential PET-MAD, 64 runs (172 atoms): 2,526 to 6,703 s each on 4 vCPUs (AMD EPYC, Intel Xeon).", "r²SCAN relaxation, 128 runs (172 atoms): 105 to 1,336 s each on 16 vCPUs (AMD EPYC, Intel Xeon).", "HSE06 single point, 4 runs (172 atoms): 536 to 884 s each on 16 vCPUs (AMD EPYC)."]}